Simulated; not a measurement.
{"formula": "HfCrC", "space_group": "P-62m", "property": "optical response and colour of a metal", "method": {"name": "r²SCAN", "program": "dft", "known_error": "In our tests on 21 metals, its reflectance near 633 nm missed the measured one by 4 percentage points in the median, but by 19 to 28 in copper, TiN and AuAl₂, and in an earlier test by 38 in VN."}, "notes": ["The spectrum is that of independent particles, without local fields or spin–orbit coupling. The free electrons' damping isn't calculated, but taken as 0.1 eV. The transitions between bands are smeared by 0.1 eV, and their lifetimes, which would smooth peaks and dips, are left out.", "A reflectance is a flat surface's at normal incidence, and the colour is that of its mirror reflection in daylight. They and ε are means over polarisations. The film is free-standing and has that mean ε, and the sunlight is AM1.5G. The sphere is far smaller than the wavelength, and a value for a range is a mean over photon energy.", "These are the figures of the magnetic order that is given, and can change much with that order. The plasma energy and colour can be far off if the moments are false.", "The lowest plasmon is taken as the first energy at which ε₁ rises through zero with an ε₂ under 2, or under 5 if that zero is sharp. The strongest peak of energy loss can lie far higher. Over 8 eV ε₁ often grazes zero, so the plasmon can be many eV wide, and another zero could have counted. Its energy hasn't been tested against measurement.", "The remaining notes are on the crystal's structure and ground state.", "r²SCAN can give a metal moments that are too large, or that the real one lacks, and can choose the wrong order."], "structure": {"cell": {"a": 6.16, "c": 3.207}, "sites": [["Hf", "3f", 0.409, 0, 0], ["Cr", "3g", 0.7619, 0, 0.5], ["C", "1a", 0, 0, 0], ["C", "2d", "1/3", "2/3", 0.5]], "relaxed_in": "r²SCAN", "starting_structure": "a guess, made by putting other elements into a known structure and scaling its cell"}, "values": {"unscreened_plasma_energy_of_free_electrons_eV": 2.32, "least_unscreened_plasma_energy_over_polarisations_eV": 1.66, "polarisation_of_plasmon_and_onset": "along c", "lowest_plasmon_eV": 21.84, "interband_onset_eV": null, "reflectance_percent": {"450 nm": 49, "550 nm": 53, "633 nm": 56, "650 nm": 55}, "permittivity_at_633_nm": {"ε1": 15, "ε2": 32}, "interband_ε2": {"0.5 eV": 18, "0.75 eV": 21, "1 eV": 21, "1.25 eV": 20, "1.5 eV": 23, "2 eV": 32, "3 eV": 16, "5 eV": 12}, "colour_CIELAB": {"L*": 78, "a*": 2, "b*": 6, "C*": 6}, "sunlight_absorbed_by_an_opaque_piece_percent": 48, "daylight_through_a_10_nm_film_percent": 18, "width_of_hyperbolic_range_eV": 0.0, "absorption_of_a_small_sphere_in_water_um2_per_um3": {"400 to 700 nm": 11, "700 to 1350 nm": 3.0}, "mean_interband_ε2_from_800_to_2500_nm": 21}, "ground_state": {"method": "r²SCAN", "program": "dft", "energy_above_hull_meV_per_atom": 506, "magnetic_order": "ferromagnetic"}, "notes_on_the_results": {"notes": ["The free electrons' plasma energy is 2.32 eV (1.7 across c and 3.3 along c). The plasmon is given for light polarised along c, where the crystal conducts best. That polarisation's ε₁ first rises through zero at 0.64 eV, but with an ε₂ of 24 that is too damped to count as a plasmon. The lowest zero that is sharp, or has little loss, is the plasmon at 21.84 eV.", "Up to 8 eV, the mean ε₂ of the transitions between bands has local peaks of 32 at 2.0 eV and 18 at 4.0 eV. For light polarised along c, the ε₂ of the transitions between bands is already over 1 at 0.3 eV, the lowest energy that is looked at, so no onset is given. A clear window, in which it stays under 1 just above the plasmon, is looked for only where the plasmon lies under 5 eV.", "The absorption of a small sphere of it in water has no strong, clear peak between 0.5 and 5 eV, but rises to 40 μm² per μm³ by 5 eV. The sphere's plasmon needs ε₁ near −3.5 and a small ε₂.", "From 5.34 eV to 6.44 eV, ε₁ is negative for one polarisation and positive for another, and that is the widest of several such stretches. But to count as hyperbolic it has to be larger in size than ε₂ in both, and no such range is 0.05 eV wide. Within that stretch it comes nearest at 6.04 eV, where ε is −0.91 + 9.3i across c and 2.6 + 9.8i along c."]}, "run_times": {"this_property": ["r²SCAN single point with independent-particle optics (9 atoms, 960 k-points, 65 empty bands, spin-polarised): 47 min on 4 vCPUs (AMD EPYC)."]}}